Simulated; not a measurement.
{"formula": "Hf5Ge3", "space_group": "P6_3/mcm", "property": "vacancy", "of": {"defect": "Hf vacancy", "site": ["Hf", "4d", "1/3", "2/3", 0], "charge": 0}, "method": {"name": "r²SCAN supercell, relaxed in a fixed cell", "program": "dft", "known_error": "In 25 pure metals the vacancy's energy was 0.3 eV from the measured one on average and up to 1.1 eV off; no alloy or metallic compound was checked, and of magnetic compounds only two oxides, whose O vacancies were 0.3 and 0.9 eV too high."}, "notes": ["It is in a supercell of 48 atoms that repeats every 9.7 Å.", "Its cell was run without spin, so no moment was looked for.", "In the compound the chemical potential of Hf is at most its element's, and wherever it is lower, the vacancy costs less by as much.", "An element's sites are numbered in the order in which the structure lists them.", "The values leave out spin–orbit coupling."], "values": {"formation_energy_with_its_atom_put_in_its_element_eV": 1.89, "the_same_with_no_atom_moved_eV": 2.22, "element_as": "hcp Hf (space group P6_3/mmc)", "change_of_net_moment_muB": null}, "structure": {"cell": {"a": 7.96, "c": 5.53}, "sites": [["Hf", "4d", "1/3", "2/3", 0], ["Hf", "6g", 0.2525, 0, 0.25], ["Ge", "6g", 0.6109, 0, 0.25]], "relaxed_in": "r²SCAN", "starting_structure": "a calculated one from the Materials Project"}, "ground_state": {"method": "r²SCAN", "program": "dft", "energy_above_hull_meV_per_atom": 8, "magnetic_order": "none"}, "notes_on_the_results": {"notes": ["Of the sites that DFT relaxed, the cheapest is Hf1.", "Relaxing moves the nearest atoms: 2 Hf by 0.17 Å inwards on average; 6 Ge by 0.03 Å inwards on average.", "A learned potential (PET-OMat) gave DFT its first guess, and found no other low minimum by pushing the atoms around this vacancy. A further site was relaxed only with that potential, which puts Hf2 higher, though it can misrank them."]}, "run_times": {"this_property": ["The learned potential PET-OMat, relaxations of a supercell with a vacancy (47 atoms, 2 defect positions): 24 s on 16 vCPUs (AMD EPYC).", "r²SCAN relaxation in a fixed cell, 2 runs (3×3×3 k-mesh): 62 s (48 atoms, 4 steps) and 2.0 min (47 atoms, 5 steps) on 16 vCPUs (AMD EPYC).", "r²SCAN single point, 3 runs: from 23 s (16 atoms, 588 k-points) to 3.0 min (47 atoms, 196 k-points) on 16 vCPUs (AMD EPYC), summing to 4.2 min.", "r²SCAN single point (16 atoms, 81 k-points): 22 s on 4 vCPUs (AMD EPYC).", "Together these used 2.1 vCPU-hours.", "Its runs, timed or not, include those on the perfect crystal, but not any shared ones behind its element's energy."]}}